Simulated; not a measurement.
{"formula": "BSeF", "space_group": "R3m", "property": "spin–orbit splittings at the band edges", "method": {"name": "r²SCAN with spin–orbit coupling", "program": "dft", "known_error": "In our tests on 11 semiconductors with no atom heavier than tellurium, r²SCAN's split-off energies were typically 5% under the measured ones (in Carrier and Wei, arXiv:cond-mat/0403409), while its gaps are usually too narrow, and its spin splittings have had only one test against measurement (Sakano et al., arXiv:1205.3005)."}, "notes": ["The bands, and so the gap, were made self-consistent with spin–orbit coupling, with no atom moved.", "Coordinates of k are in the reciprocal axes of the conventional cell.", "The remaining notes are on the crystal's structure and ground state.", "The gap in r²SCAN+rVV10 is typically 20 to 30% too narrow, by our tests."], "values": {"r²SCAN_gap_without_the_coupling_eV": 3.47, "r²SCAN_gap_with_the_coupling_eV": 3.35, "valence_top_at": "Γ", "conduction_bottom_at": "zone-boundary point k = (0, 0.5, 1)", "valence_spin_splitting_meV": 0, "valence_spin_splitting_coefficient_α_eV_Å": "under 0.05", "conduction_spin_splitting_meV": 0, "conduction_spin_splitting_coefficient_α_eV_Å": 0.23}, "structure": {"cell": {"a": 3.276, "c": 15.352}, "sites": [["B", "3a", 0, 0, 0], ["Se", "3a", 0, 0, 0.3932], ["F", "3a", 0, 0, 0.9127]], "relaxed_in": "r²SCAN+rVV10", "starting_structure": "a calculated one from the Alexandria database"}, "ground_state": {"method": "r²SCAN+rVV10", "program": "dft", "energy_above_hull_meV_per_atom": 30, "magnetic_order": "none"}, "notes_on_the_results": {"notes": ["Without the coupling, neither edge is a threefold level that lies clear of the other bands, so no split-off energy is given.", "Spins at the valence edge: the band's two branches lie within 1 meV of each other. Near Γ they have no splitting that is linear in k, or one with a coefficient under 0.05 eV Å.", "Spins at the conduction edge: the band's two branches lie within 1 meV of each other. Near the zone-boundary point k = (0, 0.5, 1) they part by 2αk, with a linear coefficient α of 0.23 eV Å along [1 0 0] and next to nothing across it. The spins keep mostly to one axis, roughly along [1 3 1]. Their component along it makes up 100% of their squared length, with each direction of k weighted by its splitting squared. The points that are equivalent to it, or nearly, have other axes, and over them all the share is 63%. Rashba's pattern makes up 52% of the spins' squared length, with the same weights."]}, "run_times": {"this_property": ["r²SCAN single point, 2 runs (3 atoms): 4 s (196 k-points) and 8 s (864 k-points) on 4 vCPUs (AMD EPYC).", "r²SCAN single point with band energies, 2 runs (3 atoms, 196 k-points): 6 s (bands at 150 k-points) and 6 s (bands at 39 k-points) on 4 vCPUs (AMD EPYC).", "r²SCAN+SOC single point with band energies (3 atoms, 196 k-points, with a search for the band edges over many further k-points): 11 s on 4 vCPUs (AMD EPYC).", "Together these used 2.3 vCPU-minutes."]}}